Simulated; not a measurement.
{"formula": "Cs2PdF6", "space_group": "Fm-3m", "property": "Seebeck coefficient against doping and temperature", "of": {"carriers": "electrons"}, "method": {"name": "Boltzmann equation at a constant relaxation time, on r²SCAN's bands with spin–orbit coupling", "program": "The DFT code and BoltzTraP2 26.3.1", "known_error": "In our only tests with gaps over 1 eV in r²SCAN, on three oxides and TiCoSb, whose gaps reach 2.2 eV, it fell short of all 14 measured coefficients, typically by a third."}, "notes": ["BoltzTraP2 interpolated the bands from 19 k-points that symmetry leaves distinct, and misses further points near the edges by about 1 meV.", "Each mass is that of one parabolic band with as many electrons and the same conductivity or Seebeck coefficient.", "While one sign of carrier conducts, the coefficient depends on how the relaxation time changes with energy, and not on its length. The second set of values has scattering in proportion to the density of states, which in doped crystals missed measurements by more, nearly always falling short, and sometimes had the wrong sign.", "Doping only moves the Fermi level in the static crystal's bands, which is crude at 10²¹ per cm³. Phonon drag and polarons are left out, and whether the crystal can be so doped or so heated isn't calculated.", "The remaining notes are on the crystal's structure and ground state.", "In our tests on compounds of Rh, Ir, Pd, Pt or Au with oxygen or a halogen, the gap in r²SCAN was typically 30 to 50% narrower than HSE06's, which may itself be too wide."], "caution": "Some of these results are doubtful; see the notes after them.", "structure": {"cell": {"a": 9.012}, "sites": [["Cs", "8c", 0.25, 0.25, 0.25], ["Pd", "4a", 0, 0, 0], ["F", "24e", 0.213, 0, 0]], "relaxed_in": "r²SCAN", "starting_structure": "a measured one from the Crystallography Open Database"}, "values": {"net_doping_per_cm3": [1e+18, 1e+19, 1e+20, 1e+21], "seebeck_coefficient_microvolt_per_K": {"300 K": [-741, -543, -346, -155], "600 K": [-798, -599, -401, -202], "900 K": [-820, -622, -423, -222]}, "seebeck_coefficient_with_scattering_by_density_of_states_microvolt_per_K": {"300 K": [-685, -487, -291, -112], "600 K": [-764, -565, -367, -170], "900 K": [-796, -598, -399, -199]}, "conductivity_over_relaxation_time_1e18_per_ohm_m_s": {"300 K": [0.0053, 0.053, 0.52, 4.6], "600 K": [0.0031, 0.031, 0.3, 2.8], "900 K": [0.002, 0.02, 0.2, 1.8]}, "fermi_level_above_the_conduction_band_bottom_eV": {"300 K": [-0.17, -0.11, -0.05, 0.02], "600 K": [-0.39, -0.27, -0.16, -0.03], "900 K": [-0.64, -0.46, -0.28, -0.1]}, "conductivity_mass_in_electron_masses": {"300 K": [5.3, 5.3, 5.4, 6.2], "600 K": [9.1, 9.2, 9.2, 10], "900 K": [14, 14, 14, 15]}, "seebeck_mass_in_electron_masses": {"300 K": [6.8, 6.8, 6.8, 6.4], "600 K": [5.3, 5.3, 5.2, 4.9], "900 K": [4.2, 4.2, 4.2, 3.9]}, "highest_power_factor_over_relaxation_time_1e10_W_per_m_K2_s": {"300 K": 11, "600 K": 11, "900 K": 9.0}, "doping_at_that_power_factor_per_cm3": {"300 K": 7e+20, "600 K": 1e+21, "900 K": 1e+21}, "seebeck_coefficient_at_that_power_factor_microvolt_per_K": {"300 K": -180, "600 K": -202, "900 K": -222}, "gap_of_these_bands_eV": 2.75}, "ground_state": {"method": "r²SCAN", "program": "dft", "energy_above_hull_meV_per_atom": 0, "magnetic_order": "none"}, "notes_on_the_results": {"notes": ["The electrons are so heavy that they may hop rather than move in bands, which the calculation assumes.", "The bands have a gap of 2.75 eV, against a gap of 2.82 eV without spin–orbit coupling.", "Within 0.3 eV of their bottom, the conduction bands have minima at X (3 valleys) and at L (one valley, 0.17 eV higher). Valleys with a barrier of under 15 meV between them count as one.", "The highest power factor is sought among the dopings of 10¹⁷ to 10²¹ per cm³ that give the coefficient the carriers' own sign, and leave the Fermi level within 0.5 eV of the gap. At 600 and 900 K it is still rising at one of those limits."]}, "run_times": {"this_property": ["r²SCAN+SOC single point with band energies (9 atoms, 4×4×4 k-mesh, bands at 16 k-points): 17 s on 4 vCPUs (Intel Xeon).", "r²SCAN+SOC single point with band energies (9 atoms, 4×4×4 k-mesh, bands at 43 k-points): 9 s on 16 vCPUs (Intel Xeon).", "BoltzTraP2, band interpolation and Boltzmann transport (9 atoms, 5 bands, 19 irreducible k-points): 4 s on 4 vCPUs (AMD EPYC).", "BoltzTraP2, band interpolation and search for valleys (9 atoms, 5 bands, 19 irreducible k-points): 3 s on 4 vCPUs (AMD EPYC).", "Together these used 4.0 vCPU-minutes."]}}